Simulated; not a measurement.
{"formula": "MgBeSn2P4", "space_group": "I-4", "property": "point defect", "of": {"defect": "Al on Sn's site", "site": ["Sn", "2b", 0, 0, 0.5]}, "method": {"name": "r²SCAN supercell at one k-point, searched from several starting structures in PBEsol, corrected for its size, and set against HSE06's band edges", "program": "VASP 6.6.1, with our DFT code for the band edges and the permittivity, and pydefect 0.10.1 for the correction", "known_error": "Twenty-four acceptors' levels were 0.26 eV from measured ones on average, and mostly too deep, and localised holes were up to 0.8 eV too deep; formation energies were 0.5 eV off for Schottky and Frenkel pairs, nearly all in halides, and a like calculation of neutral oxygen vacancies was 0.8 eV off."}, "notes": ["Charges from +1 to −1 were calculated, in a supercell of 48 atoms whose images lie 10.5 Å apart. There, at one mean-value k-point, away from Γ, VASP relaxed nine defect structures with PBEsol, and then, with r²SCAN, the best at each charge that the defect held. A relaxation stops, often at its first step in the second functional, once it is predicted to gain under 4 meV more in the first or 8 meV in the second, and that gain is counted. One that runs out of steps may have up to 50 meV left. The size correction (after Kumagai and Oba) uses a static permittivity of 11.4 to 11.7 by axis. Of two sites it is on the one that is lowest at a charge of −1, by 0.01 eV in PBEsol. Its other charges were started only there, and on another site its levels may differ.", "Only the nearest neighbours are listed, so longer bonds may be left out.", "The remaining notes are on the crystal's structure and ground state.", "The gap in r²SCAN is typically 20 to 30% too narrow, by our tests."], "caution": "Some of these results are doubtful; see the notes after them.", "structure": {"cell": {"a": 5.613, "c": 11.34}, "sites": [["Mg", "2a", 0, 0, 0], ["Be", "2c", 0, 0.5, 0.25], ["Sn", "2b", 0, 0, 0.5], ["Sn", "2d", 0, 0.5, 0.75], ["P", "8g", 0.2251, 0.2739, 0.1346]], "relaxed_in": "r²SCAN", "starting_structure": "a calculated one from the Open Quantum Materials Database"}, "values": {"host_band_gap_eV": 1.88, "stable_charges": [0, -1], "further_charges_may_be_stable": true, "transition_levels": [{"charges": "0/-1", "above_valence_band_eV": 0.1, "below_conduction_band_eV": 1.78}], "formation_energy_with_fermi_level_at_valence_band_top_eV": {"0": 1.29, "-1": 1.39}, "formation_energy_with_fermi_level_in_mid_gap_eV": 0.45, "growth_for_these_energies": {"favours_the_defect": "most", "chemical_potentials_from_elements_at_0_K_eV": {"Al": -1.28, "Sn": 0.0}, "in_equilibrium_with": ["the phases into which the crystal would decompose, in its place", "elemental Sn", "solid MgSnP₂ from the Materials Project", "solid AlP from the Materials Project", "solid Mg₃P₂ from the Materials Project"]}, "unpaired_electrons": {"0": 1, "-1": 0}}, "ground_state": {"method": "r²SCAN", "program": "our DFT code", "energy_above_hull_meV_per_atom": 30, "magnetic_order": "none"}, "notes_on_the_results": {"notes": ["Aligned by the mean electrostatic potential, HSE06's valence-band top lies 0.28 eV below r²SCAN's, and its conduction-band bottom 0.14 eV above r²SCAN's, whose gap is 1.46 eV with the supercell's settings. These values leave out spin–orbit coupling, which narrows the ground state's gap by 0.02 eV. Unless it is said below, a deep level stays put while those edges move, so its depth changes by that edge's shift.", "At the level (0/−1) the hole is localised on a pair of P that were 3.76 Å apart. Its energy is taken from the orbital that it empties, in the distorted cell with that orbital filled, since r²SCAN would spread it out, and moves with the valence-band top from r²SCAN to HSE06. In our tests holes that spread this far over their neighbours came out 0.2 to 0.3 eV too deep in a cell of the usual size. So this acceptor may really be shallow. It isn't known whether the defect can turn positive, since no starting structure put a second hole into the first one's distortion.", "At a charge of −1, it has 4 P at 2.37 Å, where Sn had 4 P at 2.51 Å. At a charge of 0 the defect has the localised hole. It is shared by two P, which close from 3.76 to 3.52 Å and hold 28% and 26% of its orbital.", "These energies put the crystal 30 meV per atom above its competing phases of other formulas, which is within the functional's error, so it is taken as level with them, which narrows the chemical potentials' range or fixes them.", "These further numbers aren't settled. The distortion that traps the hole costs 0.28 eV, so that its light would peak at 1.49 eV.", "With the Fermi level less than 0.49 eV below the conduction-band bottom its energy is below zero, so it would form until it had pushed the Fermi level back."]}, "run_times": {"this_property": ["Our DFT code, r²SCAN single point (8 atoms, 4×4×4 k-mesh): 4 s on 4 vCPUs (AMD EPYC).", "Our DFT code, HSE06 single point with band energies (8 atoms, 75 k-points, bands at 3 k-points): 85 s on 16 vCPUs (Intel Xeon).", "Our DFT code, r²SCAN single point with band energies (8 atoms, 5×5×5 k-mesh, bands at 4 k-points): 6 s on 4 vCPUs (Intel Xeon 6975P-C).", "Our DFT code, r²SCAN DFPT Γ-point phonons, permittivity and Born charges with their ground state (8 atoms, 75 k-points, further k-points of its own for the field's response): 62 s on 4 vCPUs (Intel Xeon Platinum 8488C).", "pydefect, finite-size charge corrections, 11 runs: 2 to 4 s each on 4 vCPUs, summing to 32 s.", "Its runs, timed or not, include those on the perfect crystal, and any on an element, but not those behind its hull of competing phases."]}}